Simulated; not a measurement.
{"formula": "La6Ge2Sb3Te", "space_group": "C2/m", "property": "plasma frequency and Fermi velocity", "method": {"name": "r²SCAN+rVV10", "program": "The DFT code and BoltzTraP2 26.3.1", "known_error": "In our tests on 28 metals, its plasma frequencies missed the measured ones by 13% in the median and were mostly too high, most of all in the magnets Fe and FeSn, at 1.7 and 2.6 times the measured."}, "notes": ["BoltzTraP2 interpolated the bands from 1132 irreducible k-points. The sums over the Fermi surface are at 300 K, without spin–orbit coupling. The plasma frequency is Drude's, unscreened. All electrons are taken to have one mean free path λ, which isn't calculated. Correlations that make electrons heavier are left out."], "structure": {"cell": {"a": 19.819, "b": 4.527, "c": 9.124, "beta": 103.19}, "sites": [["La", "4i", 0.1695, 0, 0.5954], ["La", "4i", 0.1701, 0, 0.077], ["La", "4i", 0.494, 0, 0.2417], ["Ge", "4i", 0.3337, 0, 0.1679], ["Sb", "2a", 0, 0, 0], ["Sb", "4i", 0.3373, 0, 0.6663], ["Te", "2c", 0, 0, 0.5]], "relaxed_in": "r²SCAN+rVV10", "starting_structure": "a calculated one from the Alexandria database"}, "values": {"plasma_frequency_eV": 2.32, "rms_fermi_velocity_1e5_m_per_s": 3.59, "resistivity_times_mean_free_path_1e-16_ohm_m2": 35.2, "lowest_plasma_frequency_eV": 1.89, "highest_plasma_frequency_eV": 2.52, "resistivity_times_mean_free_path_along_best_axis_1e-16_ohm_m2": 31.1, "resistivity_times_mean_free_path_along_worst_axis_1e-16_ohm_m2": 46.4}, "ground_state": {"method": "r²SCAN+rVV10", "program": "dft", "energy_above_hull_meV_per_atom": 61, "magnetic_order": "none"}, "notes_on_the_results": {"notes": ["The plasma frequency is 2.52 eV along b, 2.48 at 4° from c and 1.89 at 4° from the normal to the bc plane, with a root mean square of 2.32. On their own k-mesh, these sums have 0.53 states per eV and atom at the Fermi level.", "The resistivity times λ is 31.1 × 10⁻¹⁶ Ω m² along b, 31.8 at 6° from c and 46.4 at 6° from the normal to the bc plane, with a harmonic mean of 35.2."]}, "run_times": {"this_property": ["r²SCAN+rVV10 single point with band energies, 7 runs (12 atoms, 135 k-points): from 19 s (bands at 58 k-points) to 90 s (bands at 320 k-points) on 16 vCPUs, summing to 5.8 min.", "BoltzTraP2, band interpolation and Boltzmann transport, 4 runs (12 atoms, 6 bands): from 2 s (58 irreducible k-points) to 6 s (1,132 irreducible k-points) on 4 vCPUs (Intel Xeon), summing to 13 s.", "Together these used 94 vCPU-minutes."]}}